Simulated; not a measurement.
{"material": "amorphous In₀.₇Ca₀.₃O₁.₃₅ on 4H-SiC", "family": "amorphous insulators on GaN and silicon carbide", "design": {"channel": "4H-SiC", "host": "In", "guest": "Ca", "share": 0.3, "nitrogen": 0}, "what": "one cell of amorphous In₀.₇Ca₀.₃O₁.₃₅", "formula": "Ca15In34O66", "method": "Quenched from the melt with the learned potential PET-MAD, which also gave the vibrations, and relaxed with its cell in r²SCAN (our DFT code). The gap with vibrations is from one snapshot, so its difference from the gap at rest is noisy. A gap is at Γ. It passes over one filled level for every 20 anions, and up to as many empty ones that are spread over fewer than ten atoms. The optical permittivity is from r²SCAN in VASP.", "check_against_measurements": {"summary": "Barriers for holes were compared with 18 photoemission values from three groups, mostly of simple oxides on GaN. A change of insulator within one group's values was 0.63 eV off, against 1.03 eV for predicting no change, but among the metal oxides alone it was hardly better than predicting no change. Barriers for electrons failed the same check (1.6 eV off, no better than no change), and oxynitrides, the interface's own dipole and the other properties are unchecked.", "properties": {"barrier for holes": {"bar": "missed, with an error in a change of 0.63 eV, where 0.5 was allowed and predicting no change gives 1.03", "least_change_taken_as_resolved": "0.65 eV"}}, "failed": {"barrier for electrons": "an error in a change of 1.63 eV, against a bar of 0.50 and 1.60 for predicting no change"}}, "known_limit": "Against 12 measured cases on GaN and SiC, ten of this method's conduction edges were within about 0.8 eV, as often high as low. MgO's was about 3 eV too low, and that of an oxide of Al and Ti 1.5 eV too high. So a change in the barrier for electrons between insulators was no better than predicting none.", "caveats": ["By our own rule, a cell is partly crystallised if its cations' strongest Bragg peak is over half a perfect crystal's. Glassy ones have 0.15 to 0.4 of it, and some lie between.", "The hybrid's gaps of these glasses can miss those of real films by about 2 eV either way. Silica's is 9.9 eV against a measured 8.9 (Afanas'ev and Stesmans, 2000), and MgO's barriers on GaN are 2.3 eV for holes and 0.1 for electrons, against a measured 1.2 and 2.8 (Supardan and colleagues, 2019)."], "quench_ps": 13.8, "partly_crystallised": false, "density_g_cm3": 5.549, "optical_permittivity_zz": 4.032, "gap_ev": {"r2scan": 1.607, "hse06": 2.493, "dielectric_dependent_pbe0": 3.196, "dielectric_dependent_pbe0_with_vibrations": 3.135}, "cations": {"Ca": {"anions_around": 5.8, "median_bond_angstrom": 2.367}, "In": {"anions_around": 5.235, "median_bond_angstrom": 2.145}}, "largest_force_left_ev_angstrom": 0.029, "structure_from_learned_potential": {"lattice_angstrom": [[11.881, 0.0, 0.0], [0.0, 11.881, 0.0], [0.0, 0.0, 11.881]], "sites_fractional": [["O", 0.8918, 0.1682, 0.4074], ["Ca", 0.3732, 0.5041, 0.1633], ["O", 0.7255, 0.6908, 0.7181], ["O", 0.2102, 0.5394, 0.8726], ["In", 0.7633, 0.2603, 0.8872], ["O", 0.6625, 0.8102, 0.4772], ["In", 0.7001, 0.9478, 0.1844], ["In", 0.6484, 0.6471, 0.5667], ["In", 0.1637, 0.0813, 0.9807], ["In", 0.5141, 0.8215, 0.3789], ["O", 0.1717, 0.6199, 0.5646], ["In", 0.2176, 0.421, 0.3722], ["O", 0.7549, 0.5603, 0.9792], ["In", 0.6081, 0.0462, 0.9558], ["O", 0.4193, 0.8168, 0.2213], ["In", 0.3638, 0.8962, 0.8934], ["Ca", 0.8572, 0.708, 0.0235], ["In", 0.6096, 0.4763, 0.0322], ["O", 0.6838, 0.4732, 0.5977], ["In", 0.3405, 0.5993, 0.5097], ["O", 0.3398, 0.1352, 0.5234], ["O", 0.4644, 0.9666, 0.4596], ["O", 0.8848, 0.4128, 0.4915], ["O", 0.2642, 0.9187, 0.0478], ["O", 0.2814, 0.9024, 0.6398], ["In", 0.0468, 0.6244, 0.2081], ["O", 0.9843, 0.675, 0.8777], ["O", 0.522, 0.1944, 0.981], ["In", 0.9579, 0.3281, 0.3577], ["O", 0.1207, 0.1377, 0.6491], ["O", 0.6647, 0.0597, 0.3191], ["In", 0.9922, 0.5572, 0.5127], ["O", 0.1028, 0.9889, 0.4526], ["O", 0.6403, 0.7928, 0.2443], ["O", 0.0282, 0.2507, 0.2129], ["O", 0.7201, 0.848, 0.0221], ["O", 0.5241, 0.9682, 0.8197], ["Ca", 0.4037, 0.6002, 0.8923], ["In", 0.9074, 0.7433, 0.7289], ["O", 0.91, 0.7052, 0.4599], ["In", 0.1419, 0.6781, 0.9665], ["In", 0.2843, 0.959, 0.4667], ["In", 0.3787, 0.9978, 0.1685], ["O", 0.3232, 0.4112, 0.514], ["Ca", 0.2019, 0.1641, 0.289], ["Ca", 0.6482, 0.8106, 0.8396], ["In", 0.7822, 0.7193, 0.3308], ["O", 0.6677, 0.5989, 0.3931], ["O", 0.8692, 0.6314, 0.2037], ["O", 0.3653, 0.3814, 0.9789], ["O", 0.2226, 0.6404, 0.1322], ["Ca", 0.8867, 0.9821, 0.9662], ["O", 0.0312, 0.0603, 0.8566], ["O", 0.663, 0.0651, 0.5935], ["In", 0.992, 0.8552, 0.4373], ["Ca", 0.5116, 0.1469, 0.4121], ["O", 0.2473, 0.9725, 0.2849], ["O", 0.3476, 0.7701, 0.4407], ["O", 0.2704, 0.0356, 0.842], ["O", 0.498, 0.6055, 0.0749], ["Ca", 0.9104, 0.0958, 0.2304], ["Ca", 0.6612, 0.2397, 0.195], ["O", 0.4429, 0.149, 0.2409], ["Ca", 0.0246, 0.4969, 0.8156], ["In", 0.1433, 0.9847, 0.7298], ["O", 0.2572, 0.3524, 0.2123], ["O", 0.0602, 0.5029, 0.349], ["O", 0.1303, 0.2766, 0.4373], ["O", 0.1307, 0.3539, 0.715], ["In", 0.796, 0.0214, 0.7032], ["O", 0.3739, 0.3098, 0.7318], ["In", 0.5433, 0.7718, 0.0915], ["O", 0.8305, 0.8834, 0.8032], ["In", 0.2482, 0.368, 0.8477], ["Ca", 0.748, 0.2693, 0.5918], ["O", 0.0359, 0.4943, 0.0753], ["In", 0.2405, 0.2659, 0.5917], ["In", 0.1206, 0.3442, 0.0981], ["O", 0.8905, 0.1678, 0.6704], ["O", 0.2513, 0.7612, 0.8448], ["In", 0.737, 0.9764, 0.4532], ["O", 0.1053, 0.7729, 0.3059], ["Ca", 0.4644, 0.025, 0.6475], ["Ca", 0.8523, 0.4533, 0.1124], ["O", 0.2654, 0.1469, 0.1041], ["Ca", 0.7374, 0.5068, 0.7796], ["O", 0.5519, 0.4809, 0.8604], ["In", 0.7167, 0.4351, 0.4133], ["O", 0.1276, 0.266, 0.9401], ["O", 0.4799, 0.77, 0.9247], ["O", 0.6076, 0.3037, 0.459], ["O", 0.8527, 0.9002, 0.3143], ["In", 0.4999, 0.312, 0.8545], ["O", 0.5337, 0.9612, 0.0896], ["O", 0.0347, 0.0237, 0.1018], ["In", 0.4043, 0.258, 0.1069], ["O", 0.525, 0.3795, 0.1607], ["O", 0.9384, 0.5794, 0.6741], ["O", 0.3216, 0.5637, 0.3366], ["O", 0.4786, 0.6021, 0.6095], ["In", 0.126, 0.8919, 0.1665], ["O", 0.0518, 0.8396, 0.6728], ["O", 0.7558, 0.0885, 0.868], ["Ca", 0.5044, 0.4026, 0.6003], ["O", 0.8993, 0.3524, 0.8349], ["O", 0.7692, 0.0831, 0.0996], ["In", 0.0192, 0.2275, 0.7807], ["O", 0.6475, 0.2902, 0.7569], ["O", 0.8839, 0.9588, 0.5507], ["O", 0.0359, 0.7687, 0.0792], ["In", 0.9943, 0.1091, 0.5297], ["O", 0.7245, 0.3313, 0.0368], ["In", 0.2795, 0.7281, 0.2807], ["In", 0.1991, 0.7451, 0.6788], ["O", 0.7965, 0.3623, 0.2713]]}, "structure_after_r2scan": {"lattice_angstrom": [[11.632, -0.201, 0.149], [-0.201, 12.312, -0.172], [0.149, -0.172, 11.628]], "sites_fractional": [["O", 0.8818, 0.1835, 0.417], ["Ca", 0.3562, 0.502, 0.1466], ["O", 0.7221, 0.6962, 0.7276], ["O", 0.2252, 0.5425, 0.8755], ["In", 0.773, 0.2645, 0.8671], ["O", 0.6469, 0.8093, 0.4956], ["In", 0.6957, 0.9373, 0.1823], ["In", 0.6372, 0.6518, 0.5762], ["In", 0.1722, 0.0737, 0.984], ["In", 0.503, 0.8173, 0.3905], ["O", 0.1654, 0.608, 0.5754], ["In", 0.2134, 0.4091, 0.3729], ["O", 0.7548, 0.5622, 0.9758], ["In", 0.6109, 0.0558, 0.966], ["O", 0.4042, 0.8116, 0.2365], ["In", 0.3695, 0.8937, 0.8902], ["Ca", 0.8628, 0.7076, 0.0242], ["In", 0.6018, 0.4805, 0.0263], ["O", 0.6729, 0.4877, 0.5951], ["In", 0.3396, 0.5764, 0.5194], ["O", 0.354, 0.1444, 0.5251], ["O", 0.4615, 0.9684, 0.4532], ["O", 0.8758, 0.4177, 0.4917], ["O", 0.2671, 0.9161, 0.047], ["O", 0.281, 0.9215, 0.6245], ["In", 0.0484, 0.62, 0.2053], ["O", 0.9959, 0.6797, 0.87], ["O", 0.51, 0.1876, 0.9791], ["In", 0.9452, 0.3358, 0.3509], ["O", 0.1269, 0.1353, 0.6529], ["O", 0.6828, 0.0493, 0.3225], ["In", 0.9842, 0.5623, 0.5104], ["O", 0.0941, 0.0086, 0.4357], ["O", 0.6317, 0.7872, 0.2466], ["O", 0.0077, 0.247, 0.2067], ["O", 0.7472, 0.8528, 0.0265], ["O", 0.533, 0.9688, 0.8241], ["Ca", 0.4186, 0.6087, 0.8461], ["In", 0.9106, 0.744, 0.725], ["O", 0.9049, 0.7085, 0.4693], ["In", 0.1562, 0.6874, 0.9568], ["In", 0.2802, 0.9937, 0.4621], ["In", 0.3853, 0.0056, 0.1682], ["O", 0.3271, 0.4033, 0.5131], ["Ca", 0.162, 0.1494, 0.2752], ["Ca", 0.6572, 0.822, 0.8501], ["In", 0.7803, 0.7183, 0.3308], ["O", 0.6607, 0.6035, 0.3963], ["O", 0.8699, 0.6279, 0.2036], ["O", 0.369, 0.3725, 0.9836], ["O", 0.2225, 0.6411, 0.1374], ["Ca", 0.8861, 0.9859, 0.9701], ["O", 0.0363, 0.0566, 0.8615], ["O", 0.6633, 0.0659, 0.5951], ["In", 0.9928, 0.8602, 0.4524], ["Ca", 0.5261, 0.1418, 0.409], ["O", 0.2519, 0.9813, 0.2846], ["O", 0.3458, 0.7454, 0.4692], ["O", 0.2768, 0.0269, 0.8389], ["O", 0.4886, 0.6032, 0.0645], ["Ca", 0.8873, 0.0923, 0.2442], ["Ca", 0.6552, 0.2506, 0.1823], ["O", 0.4755, 0.1507, 0.2281], ["Ca", 0.0378, 0.5039, 0.7984], ["In", 0.1407, 0.9833, 0.7274], ["O", 0.2472, 0.3431, 0.2078], ["O", 0.0589, 0.4973, 0.3484], ["O", 0.1261, 0.2674, 0.44], ["O", 0.1383, 0.353, 0.7178], ["In", 0.7996, 0.0274, 0.706], ["O", 0.3766, 0.3025, 0.7346], ["In", 0.5179, 0.7634, 0.1003], ["O", 0.8414, 0.89, 0.7957], ["In", 0.2546, 0.3739, 0.8527], ["Ca", 0.7545, 0.2555, 0.5713], ["O", 0.0373, 0.4874, 0.077], ["In", 0.2476, 0.264, 0.5951], ["In", 0.1072, 0.3399, 0.0942], ["O", 0.8936, 0.1787, 0.6806], ["O", 0.2577, 0.766, 0.819], ["In", 0.7317, 0.9627, 0.4602], ["O", 0.1057, 0.7747, 0.3187], ["Ca", 0.4665, 0.0303, 0.6541], ["Ca", 0.8474, 0.4536, 0.0964], ["O", 0.274, 0.1367, 0.1118], ["Ca", 0.7409, 0.5165, 0.7744], ["O", 0.5504, 0.4732, 0.8496], ["In", 0.7081, 0.4442, 0.4138], ["O", 0.1425, 0.253, 0.9426], ["O", 0.4808, 0.7699, 0.9238], ["O", 0.609, 0.3039, 0.4575], ["O", 0.8506, 0.8874, 0.3233], ["In", 0.506, 0.3063, 0.8585], ["O", 0.5337, 0.9465, 0.0877], ["O", 0.0399, 0.0226, 0.1239], ["In", 0.4011, 0.2607, 0.1161], ["O", 0.5212, 0.3881, 0.1625], ["O", 0.9224, 0.5772, 0.6766], ["O", 0.3175, 0.5521, 0.3392], ["O", 0.464, 0.6022, 0.64], ["In", 0.1288, 0.8876, 0.1754], ["O", 0.0557, 0.8378, 0.6432], ["O", 0.7614, 0.0956, 0.8697], ["Ca", 0.5097, 0.3929, 0.6099], ["O", 0.9246, 0.3528, 0.8597], ["O", 0.7543, 0.0831, 0.0992], ["In", 0.0313, 0.2252, 0.7924], ["O", 0.651, 0.289, 0.7433], ["O", 0.8866, 0.9742, 0.5514], ["O", 0.0456, 0.7643, 0.081], ["In", 0.9986, 0.1273, 0.5276], ["O", 0.71, 0.3347, 0.0166], ["In", 0.2727, 0.712, 0.3017], ["In", 0.2178, 0.76, 0.6403], ["O", 0.7891, 0.3723, 0.2645]]}, "run_times": ["r²SCAN and HSE06 on the channel's crystal in our DFT code (8 atoms): 8 s on 16 vCPUs (Intel Xeon).", "melt, quench and vibrations of the glass with PET-MAD, 6 runs (115 atoms): 1,705 to 2,673 s each on 4 vCPUs (AMD EPYC).", "r²SCAN relaxation of the glass in our DFT code, 6 runs (115 atoms): 156 to 568 s each on 16 vCPUs (Intel Xeon).", "levels of the glass in our DFT code, once with HSE06 and twice with dielectric-dependent PBE0, 6 runs (115 atoms): 497 to 1,709 s each on 16 vCPUs (Intel Xeon).", "melt and quench of the insulator on the channel with PET-MAD, 10 runs (288 atoms): 1,103 to 1,946 s each on 16 vCPUs (AMD EPYC).", "r²SCAN relaxation of the stack in our DFT code, 10 runs (384 atoms): 198 to 537 s each on 16 vCPUs (AMD EPYC, Intel Xeon)."]}